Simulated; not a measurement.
{"property": "formation energy and charge levels of a defect in a 2D semiconductor or insulator", "host": "monolayer phosphorene (black phosphorus)", "formula": "P", "defect": "F on a site of P beside F on a site of P in the same plane of atoms", "symbol": "F_P–F_P", "series": ["Atoms on a site of P, beside another of the same in the same plane of atoms, in monolayer phosphorene, with what is put in changing", "Monolayers with F on the site of an atom beside F on the site of an atom in the same plane of atoms, with the host changing"], "method": "Plane-wave PAW DFT in our DFT code, on a free-standing monolayer that repeats only in its plane, with no symmetry and no vibrations. r²SCAN+rVV10 made 95 rough relaxations in a cell of 48 sites at one k-point, from different sites, remade bonds, random moves and net spins, and from the lowest neutral shapes among 120 relaxations in a learned potential. The search had no starts from the learned potential PET-MAD. In 3,051 other cases its starts gave a neutral form over 0.1 eV (4% of a typical gap) below the other first starts' in 1.0%, and such a form of another defect in 2.4%. That test covered only neutral states. r²SCAN+rVV10 relaxed the lowest few at each charge in the main cell of 144 sites at Γ, and HSE06, which has no dispersion here, relaxed the lowest few of those, and each charge's shape at the next. r²SCAN+rVV10 also tried HSE06's lowest. rev-vdW-DF2 relaxed only r²SCAN+rVV10's lowest, or failing that HSE06's. Each of these three functionals has its own lattice, which is held. Forces were brought under 0.025 eV/Å. The charges from −2 to +2 were tried. The screened hybrid is a single point on HSE06's structure. It is r²SCAN with a share of exact exchange that follows the sheet's calculated screening, from 7% at short range to 100% at long range. Spin–orbit coupling is only in the values that name it, which are single points with any moment along the normal. Each listed charge's lowest state in the main cell was tested by our DFT code's search for lower electronic states. A charged cell is corrected to a lone defect by our own form of the dielectric-slab correction (after Komsa and others, Phys. Rev. X 4, 031044), with r²SCAN+rVV10's static polarisabilities and the far atoms' potentials.", "lab_check_and_known_error": "This kind missed its lab check for levels, sites and ionisation energies, and passed it for the type of doping. The levels were measured by tunnelling in Mo and W dichalcogenides on substrates, while these sheets are free, and are themselves uncertain by 0.1 to 0.35 eV. With spin–orbit shifts added, HSE06's one-electron levels missed 21 measured depths by 0.30 eV on average (14% of the gap, against a mark of 10%), mostly by being shallower, and ordered 87% of clearly different pairs rightly. Its charge transition levels missed 12 by 0.29 eV (15%), the screened hybrid's by 0.27 (14%), and both ordered only 55% rightly. HSE06 had the measured type of doping in 24 of 26 cases, and the site, shape or spin in 10 of 14, some of them measured on thicker crystals, and two hosts' ionisation energies missed by 3% on average. Before doubtful measurements were set aside those were 25 of 29, 10 of 15 and, for three hosts, 6%. No formation energy was checked against a measurement. In r²SCAN+rVV10, and mostly in Mo and W dichalcogenides, a cell about twice as large moved formation energies and levels by 0.02 eV on average (under 1% of the mean energy or gap), though a shallow carrier's can move by 0.2. In that functional VASP repeated 49 formation energies to 0.02 eV on average (0.7% of their mean size), and 99 levels to under 0.01 eV (0.3% of the gap). In 59 cases from across this kind, a search with three times the starts found an HSE06 state that was over 0.1 eV lower (4% of a typical gap) at 10 of 195 charges, by up to 0.85 eV, though at none in a Mo or W dichalcogenide.", "definitions": "A defect counts as named while its guests stay near their sites and no other atom leaves its own by most of a bond. Other defects of the same atoms, such as swaps, weren't searched in full. Charge transition levels are thermodynamic, between the lowest shapes and spins found at each charge, and include the weakly screened energy of charging a sheet in vacuum. Of the band gaps, only the screened hybrid's and G₀W₀'s have that energy too, so a level just beyond another method's edge (a negative depth) can be inside a free sheet's gap. The screened hybrid's depths can be a few tenths of an eV too large, as its gap is mostly wider than G₀W₀'s and lacks spin–orbit coupling. A substrate or a dielectric would narrow the gap, and make donors and acceptors shallower. A carrier spreads over the cell if its mean weight on the outer half of the atoms is over 60% of that on all. A charge that is only such a carrier isn't counted, and a method that doesn't hold a charge has no value for its levels. A defect that is positive at mid-gap acts as a donor, and one that is negative as an acceptor, while a neutral one may still be a deep trap. There two charges are given where a level lies within 0.1 eV, and a neutral defect's spread carrier counts as given up. The screening length is 2π times the in-plane polarisability. One-electron levels are Kohn–Sham eigenvalues above that method's valence band, aligned by the far atoms with no charge correction. They're among the ten bands on either side of the last filled one, less those that spread over the cell. Without spin or spin–orbit coupling each holds two electrons. HSE06's solid reservoirs have r²SCAN+rVV10's cells, which are scaled to its own minimum unless they hold layers, chains or molecules. In a limit that is rich in one of the host's elements, the monolayer sets the other's, and no further compound is considered. A method in which the monolayer is unstable against its elements has no such limits. Heights count from the bent sheet, and nearest atoms are in Å from the defect's middle, with z along the normal. Moments are Hirshfeld's. A small v is a vacancy.", "notes": ["In HSE06 and r²SCAN+rVV10 neutral F_P–F_P is metastable, since the same atoms are lower as another defect, which is described at the end. No barrier between them was calculated, and no other neutral value is of that form.", "F_P–F_P(0) is counted, in r²SCAN+rVV10 and the runs that start from it, with a net spin of 0 μB.", "In HSE06 the level to the charge +2 lies well inside the valence band, and isn't listed.", "In HSE06 the level to the charge -2 lies well inside the conduction band, and isn't listed.", "In the screened hybrid the charge +1 is stable over less than 0.15 eV, which is within the method's error."], "host_values": {"lattice_constants_Å": {"HSE06": [3.284, 4.583], "r²SCAN+rVV10": [3.288, 4.587], "rev-vdW-DF2": [3.309, 4.541]}, "bonds_in_HSE06_Å": {"P–P": [2.2, 2.23]}, "band_gap_eV": {"HSE06": 1.6, "screened hybrid": 2.15, "r²SCAN+rVV10": 1.03, "rev-vdW-DF2": 0.78, "r²SCAN+rVV10 with spin–orbit coupling": 1.03, "G₀W₀ from r²SCAN, on HSE06's structure": 2.18}, "valence_band_from_the_vacuum_eV": {"HSE06": -5.46, "screened hybrid": -5.76, "r²SCAN+rVV10": -5.2, "rev-vdW-DF2": -5.16, "r²SCAN+rVV10 with spin–orbit coupling": -5.2}, "static_screening_length_in_r²SCAN+rVV10_Å": 32.4}, "formation_energy_when_neutral_eV": {"caution": "Some of these results are doubtful; see the notes after them.", "from F₂ gas and black P": {"HSE06": -3.54, "r²SCAN+rVV10": -3.99, "rev-vdW-DF2": -3.92}, "with P from the monolayer itself": {"HSE06": -3.52, "r²SCAN+rVV10": -3.81, "rev-vdW-DF2": -3.71}, "notes_on_the_results": {"caution": ["At the charge 0, r²SCAN+rVV10 has another shape or spin than HSE06, and rev-vdW-DF2 starts from that. At the charge 0 the same atoms were 0.9 eV lower as another defect, in HSE06, which isn't counted."]}}, "energy_to_part_it_into_its_two_neutral_defects_eV": {"HSE06": 0.48, "r²SCAN+rVV10": 0.67, "rev-vdW-DF2": 0.46}, "charge_with_the_Fermi_level_at_mid_gap": {"HSE06": "0", "screened hybrid": "0", "r²SCAN+rVV10": "0", "rev-vdW-DF2": "0"}, "charges_stable_within_the_gap": {"HSE06": [0, -1], "screened hybrid": [1, 0, -1]}, "charge_transition_levels": [{"transition": "(+1/0)", "caution": "Some of these results are doubtful; see the notes after them.", "from_the_vacuum_eV": {"HSE06": -5.65, "screened hybrid": -5.62, "r²SCAN+rVV10": -5.46, "rev-vdW-DF2": -5.4, "r²SCAN+rVV10 with spin–orbit coupling": -5.46}, "above_the_valence_band_eV": {"HSE06": -0.19, "screened hybrid": 0.14, "r²SCAN+rVV10": -0.26, "rev-vdW-DF2": -0.25, "r²SCAN+rVV10 with spin–orbit coupling": -0.26}, "below_the_conduction_band_eV": {"HSE06": 1.78, "screened hybrid": 2.01, "r²SCAN+rVV10": 1.3, "rev-vdW-DF2": 1.03, "r²SCAN+rVV10 with spin–orbit coupling": 1.29}, "notes_on_the_results": {"caution": ["At the charge 0, r²SCAN+rVV10 has another shape or spin than HSE06, and rev-vdW-DF2 starts from that. At the charge 0 the same atoms were 0.9 eV lower as another defect, in HSE06, which isn't counted."]}}, {"transition": "(0/-1)", "caution": "Some of these results are doubtful; see the notes after them.", "from_the_vacuum_eV": {"HSE06": -4.26, "screened hybrid": -4.32, "r²SCAN+rVV10": -4.31, "rev-vdW-DF2": -4.34, "r²SCAN+rVV10 with spin–orbit coupling": -4.31}, "above_the_valence_band_eV": {"HSE06": 1.2, "screened hybrid": 1.43, "r²SCAN+rVV10": 0.88, "rev-vdW-DF2": 0.82, "r²SCAN+rVV10 with spin–orbit coupling": 0.88}, "below_the_conduction_band_eV": {"HSE06": 0.4, "screened hybrid": 0.72, "r²SCAN+rVV10": 0.15, "rev-vdW-DF2": -0.04, "r²SCAN+rVV10 with spin–orbit coupling": 0.15}, "notes_on_the_results": {"caution": ["At the charge 0, r²SCAN+rVV10 has another shape or spin than HSE06, and rev-vdW-DF2 starts from that. At the charge 0 the same atoms were 0.9 eV lower as another defect, in HSE06, which isn't counted."]}}], "agreement_of_the_methods": "HSE06, r²SCAN+rVV10 and rev-vdW-DF2 agree on the sign of the formation energy from the elements, and span 0.45 eV, or 11% of the largest. HSE06, screened hybrid, r²SCAN+rVV10 and rev-vdW-DF2 agree on its charge at mid-gap. From the vacuum, the 4 functionals' (+1/0) levels span 0.25 eV, or 16% of HSE06's gap. From the vacuum, the 4 functionals' (0/-1) levels span 0.08 eV, or 5% of HSE06's gap.", "states": [{"charge": 1, "method": "HSE06", "net_spin_μB": 1, "structure": "One F lies 0.28 Å outwards and 0.92 Å sideways from a site of P, with 1 P at 1.60 Å. From it, that site's other neighbours are 1 P at 3.26 Å. One F lies 0.29 Å outwards and 0.93 Å sideways from a site of P, with 1 P at 1.60 Å. From it, that site's other neighbours are 1 P at 3.28 Å. The two sites are 2.20 Å apart, in one plane of atoms. The sheet bends by 0.1 Å across the cell. The F and the other F are 2.58 Å apart.", "largest_moments_μB": ["P 0.35", "P 0.33", "P 0.06", "P 0.06", "P 0.06", "P 0.05"], "Bader_charges_e": ["F -0.83", "F -0.83"], "one_electron_levels_in_the_gap_eV": {"HSE06": ["0.24: up, empty, 99% on P", "0.70: down, empty, 97% on P", "0.94: down, empty, 98% on P"], "r²SCAN+rVV10 with spin–orbit coupling": ["0.13: empty", "0.30: empty", "0.56: empty"]}, "charge_correction_eV": 0.55, "nearest_atoms": ["F -1.29 0.06 1.42", "F 1.29 -0.06 1.42", "P 2.62 -0.94 1.27", "P -2.62 0.94 1.27", "P -0.79 -1.78 -1.23", "P 0.79 1.78 -1.23", "P -4.10 -0.68 1.11", "P 4.09 0.70 1.11", "P -2.44 1.58 -0.87", "P 2.44 -1.58 -0.87"], "next_states_found": [{"higher_by_eV": {"HSE06": 0.56}, "net_spin_μB": 1, "structure": "One F lies 0.58 Å inwards and 0.39 Å sideways from a site of P, with 1 P at 1.62 Å. From it, that site's other neighbours are 1 P at 3.01 Å. One F lies 0.50 Å inwards and 0.47 Å sideways from a site of P, with 1 P at 1.61 Å. From it, that site's other neighbours are 1 P at 3.14 Å. The two sites are 2.20 Å apart, in one plane of atoms. Of the host's atoms, these have drawn together: P–P from 3.50 to 2.20 Å and P–P from 3.50 to 2.22 Å. The sheet bends by 0.4 Å across the cell. The F and the other F are 2.82 Å apart."}]}, {"charge": 0, "method": "HSE06", "net_spin_μB": 2, "structure": "One F lies 0.33 Å outwards and 0.95 Å sideways from a site of P, with 1 P at 1.60 Å. From it, that site's other neighbours are 1 P at 3.24 Å. One F lies 0.33 Å outwards and 0.96 Å sideways from a site of P, with 1 P at 1.60 Å. From it, that site's other neighbours are 1 P at 3.24 Å. The two sites are 2.20 Å apart, in one plane of atoms. The F and the other F are 2.59 Å apart.", "largest_moments_μB": ["P 0.53", "P 0.52", "P 0.10", "P 0.10", "P 0.10", "P 0.10", "P 0.05"], "Bader_charges_e": ["F -0.83", "F -0.83"], "one_electron_levels_in_the_gap_eV": {"HSE06": ["0.08: up, filled, 99% on P", "1.03: down, empty, 97% on P", "1.25: down, empty, 98% on P"], "r²SCAN+rVV10 with spin–orbit coupling": ["0.66 (×2): empty"]}, "nearest_atoms": ["F -1.29 0.09 1.30", "F 1.29 -0.10 1.30", "P 2.63 -0.95 1.10", "P -2.63 0.94 1.11", "P 0.81 1.76 -1.31", "P -0.81 -1.74 -1.33", "P 4.09 0.70 0.94", "P -4.09 -0.70 0.93", "P -2.43 1.59 -1.02", "P 2.43 -1.57 -1.04"], "next_states_found": [{"higher_by_eV": {"HSE06": 0.18}, "net_spin_μB": 2, "structure": "One F lies 0.26 Å outwards and 0.86 Å sideways from a site of P, with 1 P at 1.61 Å. From it, that site's other neighbours are 1 P at 2.85 Å. One F lies 0.46 Å outwards and 0.79 Å sideways from a site of P, with 1 P at 1.61 Å. From it, that site's other neighbours are 1 P at 3.39 Å. Around a taken site of P, P–P has closed from 3.50 to 2.64 Å. The two sites are 2.20 Å apart, in one plane of atoms. The sheet bends by 0.6 Å across the cell. The F and the other F are 2.83 Å apart."}, {"higher_by_eV": {"HSE06": 0.19}, "net_spin_μB": 0, "structure": "One F lies 0.26 Å outwards and 0.87 Å sideways from a site of P, with 1 P at 1.61 Å. From it, that site's other neighbours are 1 P at 2.82 Å. One F lies 0.46 Å outwards and 0.79 Å sideways from a site of P, with 1 P at 1.61 Å. From it, that site's other neighbours are 1 P at 3.41 Å. Around a taken site of P, P–P has closed from 3.50 to 2.59 Å. The two sites are 2.20 Å apart, in one plane of atoms. The sheet bends by 0.5 Å across the cell. The F and the other F are 2.85 Å apart. Its moments are opposed (a broken-symmetry state), so this isn't a true gap between multiplets."}]}, {"charge": -1, "method": "HSE06", "net_spin_μB": 1, "structure": "One F lies 0.12 Å outwards and 0.81 Å sideways from a site of P, with 1 P at 1.62 Å. From it, that site's other neighbours are 1 P at 2.83 Å. One F lies 0.42 Å outwards and 0.77 Å sideways from a site of P, with 1 P at 1.61 Å. From it, that site's other neighbours are 1 P at 3.37 Å. Around a taken site of P, P–P has closed from 3.50 to 2.71 Å. The two sites are 2.20 Å apart, in one plane of atoms. The sheet bends by 0.4 Å across the cell. The F and the other F are 2.72 Å apart.", "largest_moments_μB": ["P 0.51", "P 0.10", "P 0.09", "P 0.05"], "Bader_charges_e": ["F -0.85", "F -0.84"], "one_electron_levels_in_the_gap_eV": {"HSE06": ["0.14: up, filled, 99% on P", "0.46: up, filled, 98% on P", "0.47: down, filled, 98% on P", "1.29: down, empty, 98% on P"], "r²SCAN+rVV10 with spin–orbit coupling": ["0.13: filled", "0.34 (×2): filled", "0.79: empty"]}, "charge_correction_eV": 0.61, "nearest_atoms": ["F -1.04 -0.87 1.48", "F 1.04 0.87 1.69", "P -1.19 -0.68 -0.12", "P 2.32 -0.09 1.58", "P -2.63 1.38 0.87", "P 0.44 2.35 -1.27", "P 0.43 -2.31 -0.54", "P 3.83 1.48 1.23", "P 0.54 -3.31 1.43", "P -2.81 -3.21 1.34", "P 2.07 -0.85 -0.51", "P -2.71 -2.22 -0.66", "P -4.38 0.15 1.17"], "next_states_found": [{"higher_by_eV": {"HSE06": 0.11}, "net_spin_μB": 1, "structure": "One F lies 0.48 Å outwards and 1.01 Å sideways from a site of P, with 1 P at 1.59 Å. From it, that site's other neighbours are 1 P at 3.27 Å. One F lies 0.48 Å outwards and 1.05 Å sideways from a site of P, with 1 P at 1.59 Å. From it, that site's other neighbours are 1 P at 3.26 Å. The two sites are 2.20 Å apart, in one plane of atoms. The sheet bends by 0.2 Å across the cell. The F and the other F are 2.65 Å apart."}]}], "lowest_neutral_shapes_of_the_search": [{"method": "r²SCAN+rVV10, roughly, in the small cell", "above_the_lowest_eV": 0.0, "net_spin_μB": 2, "structure": "One F lies 0.26 Å outwards and 0.92 Å sideways from a site of P, with 1 P at 1.61 Å. From it, that site's other neighbours are 1 P at 3.18 Å. One F lies 0.27 Å outwards and 0.92 Å sideways from a site of P, with 1 P at 1.61 Å. From it, that site's other neighbours are 1 P at 3.19 Å. The two sites are 2.20 Å apart, in one plane of atoms. The F and the other F are 2.54 Å apart."}, {"method": "r²SCAN+rVV10, roughly, in the small cell", "above_the_lowest_eV": 0.22, "net_spin_μB": 2, "structure": "One F lies 0.19 Å outwards and 0.92 Å sideways from a site of P, with 1 P at 1.62 Å. From it, that site's other neighbours are 1 P at 2.85 Å. One F lies 0.38 Å outwards and 0.82 Å sideways from a site of P, with 1 P at 1.62 Å. From it, that site's other neighbours are 1 P at 3.36 Å. Around a taken site of P, P–P has closed from 3.51 to 2.70 Å. The two sites are 2.20 Å apart, in one plane of atoms. The sheet bends by 0.3 Å across the cell. The F and the other F are 2.82 Å apart."}, {"method": "r²SCAN+rVV10, roughly, in the small cell", "above_the_lowest_eV": 0.28, "net_spin_μB": 0, "structure": "One F lies 0.23 Å inwards and 0.77 Å sideways from a site of P, with 1 P at 1.63 Å. From it, that site's other neighbours are 1 P at 2.87 Å. One F lies 0.24 Å outwards and 0.81 Å sideways from a site of P, with 1 P at 1.61 Å. From it, that site's other neighbours are 1 P at 3.23 Å. The two sites are 2.21 Å apart, in one plane of atoms. The sheet bends by 0.1 Å across the cell. The F and the other F are 2.69 Å apart."}, {"method": "r²SCAN+rVV10, roughly, in the small cell", "above_the_lowest_eV": 0.33, "net_spin_μB": 2, "structure": "One F lies 0.62 Å inwards and 0.42 Å sideways from a site of P, with 1 P at 1.63 Å. From it, that site's other neighbours are 1 P at 2.90 Å. One F lies 0.42 Å inwards and 0.53 Å sideways from a site of P, with 1 P at 1.63 Å. From it, that site's other neighbours are 1 P at 2.91 Å. The two sites are 2.20 Å apart, in one plane of atoms. The F and the other F are 2.83 Å apart."}], "the_same_neutral_atoms_as_another_defect": {"lower_by_eV": {"HSE06": 0.94, "r²SCAN+rVV10": 0.83}, "method": "HSE06", "net_spin_μB": 0, "structure": "One F lies 1.05 Å inwards and 0.27 Å sideways from a site of P, with 1 P at 1.62 Å. From it, that site's other neighbours are 1 P at 3.21 Å. One F lies 0.95 Å outwards and 1.08 Å sideways from a site of P, with 1 P at 1.59 Å. A site of P is empty, and around it P–P is 2.34 Å, against 3.50 Å in the perfect sheet. The two sites are 2.20 Å apart, in one plane of atoms. Of the host's atoms, these have drawn together: P–P from 3.50 to 2.34 Å. The sheet bends by 0.4 Å across the cell. The F and the other F are 2.53 Å apart."}, "run_times": ["r²SCAN+rVV10 single point in our DFT code (48 atoms): 12 s on 4 vCPUs (AMD EPYC).", "r²SCAN+rVV10 rough relaxations of the search, up to eight in turn, in our DFT code, 17 runs (48 atoms): 74 to 1,365 s each on 4 vCPUs (AMD EPYC 9755).", "relaxations with a learned potential, and not DFT (48 atoms): 12 s on one shared H100.", "r²SCAN+rVV10 single point in our DFT code, 7 runs (144 atoms): 41 to 356 s each on 16 vCPUs (AMD EPYC, AMD EPYC 9755).", "r²SCAN+rVV10 relaxation in our DFT code, 22 runs (144 atoms): 299 to 1,657 s each on 16 vCPUs (AMD EPYC 9755).", "HSE06 single point in our DFT code (144 atoms): 12 s on one H200.", "HSE06 relaxation in our DFT code, 18 runs (144 atoms): 18 to 80 s each on one H100.", "r²SCAN+rVV10 search for a lower electronic state in our DFT code, 7 runs (144 atoms): 298 to 927 s each on 16 vCPUs (AMD EPYC 9755).", "HSE06 search for a lower electronic state in our DFT code, 8 runs (144 atoms): 37 to 53 s each on one H100.", "screened hybrid single point in our DFT code (144 atoms): 36 s on one H200.", "screened hybrid single point with a search for a lower electronic state in our DFT code, 5 runs (144 atoms): 48 to 124 s each on one H100.", "rev-vdW-DF2 single point in our DFT code (144 atoms): 42 s on 16 vCPUs (AMD EPYC).", "rev-vdW-DF2 relaxation with a search for a lower electronic state in our DFT code, 5 runs (144 atoms): 260 to 776 s each on 16 vCPUs (AMD EPYC 9755).", "r²SCAN+rVV10 spin–orbit single point in our DFT code (144 atoms): 17 s on one H200.", "r²SCAN+rVV10 spin–orbit single point with a search for a lower electronic state in our DFT code, 5 runs (144 atoms): 19 to 40 s each on one H100.", "r²SCAN+rVV10 search for a lower electronic state in our DFT code, in which at least one calculation stopped for want of memory (144 atoms): 265 s on 16 vCPUs (AMD EPYC 9755).", "r²SCAN+rVV10 search for a lower electronic state in our DFT code (144 atoms): 36 s on one H100."]}